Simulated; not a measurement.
{"formula": "ZrBr", "space_group": "R-3m", "property": "optical response and colour of a metal", "method": {"name": "r²SCAN+rVV10", "program": "dft", "known_error": "In our tests on 21 metals, its reflectance near 633 nm missed the measured one by 4 percentage points in the median, but by 19 to 28 in copper, TiN and AuAl₂, and in an earlier test by 38 in VN."}, "notes": ["The spectrum is that of independent particles, without local fields or spin–orbit coupling. The free electrons' damping isn't calculated, but taken as 0.1 eV. The transitions between bands are smeared by 0.1 eV, and their lifetimes, which would smooth peaks and dips, are left out.", "A reflectance is a flat surface's at normal incidence, and the colour is that of its mirror reflection in daylight. They and ε are means over polarisations. The film is free-standing and has that mean ε, and the sunlight is AM1.5G. The sphere is far smaller than the wavelength, and a value for a range is a mean over photon energy.", "Local fields would change ε most for light polarised perpendicular to its layers."], "caution": "Some of these results are doubtful; see the notes after them.", "values": {"unscreened_plasma_energy_of_free_electrons_eV": null, "polarisation_of_plasmon_and_onset": "none, as they are those of the mean ε", "lowest_plasmon_eV": null, "interband_onset_eV": null, "reflectance_percent": {"450 nm": 40, "550 nm": 35, "633 nm": 32, "650 nm": 32}, "permittivity_at_633_nm": {"ε1": 10, "ε2": 6.2}, "interband_ε2": {"0.5 eV": 9.8, "0.75 eV": 7.7, "1 eV": 5.6, "1.25 eV": 4.9, "1.5 eV": 5.4, "2 eV": 6.3, "3 eV": 19, "5 eV": 8.8}, "colour_CIELAB": {"L*": 66, "a*": -1, "b*": -8, "C*": 8}, "sunlight_absorbed_by_an_opaque_piece_percent": 65, "daylight_through_a_10_nm_film_percent": 43, "width_of_hyperbolic_range_eV": 0.0, "absorption_of_a_small_sphere_in_water_um2_per_um3": {"400 to 700 nm": 9.5, "700 to 1350 nm": 3.7}, "mean_interband_ε2_from_800_to_2500_nm": 6.4}, "structure": {"cell": {"a": 3.516, "c": 28.12}, "sites": [["Zr", "6c", 0, 0, 0.2082], ["Br", "6c", 0, 0, 0.3915]], "relaxed_in": "r²SCAN+rVV10", "starting_structure": "a calculated one from the Materials Project"}, "ground_state": {"method": "r²SCAN+rVV10", "program": "dft", "energy_above_hull_meV_per_atom": 0, "magnetic_order": "none"}, "notes_on_the_results": {"notes": ["In this method it is a semimetal, whose few free carriers depend on how the Fermi level is smeared. Their plasma energy comes out about 0.4 eV (0.5 across c and 0.1 along c), which is too rough to count as a value, and the plasmon gets none either.", "Up to 8 eV, the mean ε₂ of the transitions between bands has local peaks of 19 at 3.0 eV and 9.2 at 4.9 eV. It is already over 1 at 0.3 eV, the lowest energy that is looked at, so no onset is given.", "At 633 nm, depending on the polarisation, it reflects 31% across c and 35% along c, a contrast of 4 points.", "Between 0.5 and 5 eV, a small sphere of it in water absorbs with its most prominent peak at 3.40 eV, where its cross-section for each volume is 60 μm² per μm³ and ε is −2.6 + 5.2i for the polarisation that absorbs most. The sphere's plasmon needs ε₁ near −3.5 and a small ε₂.", "From 5.90 eV to 6.13 eV, ε₁ is negative for one polarisation and positive for another, and that is the widest of several such stretches. But to count as hyperbolic it has to be larger in size than ε₂ in both, and no such range is 0.05 eV wide. Within that stretch it comes nearest at 6.04 eV, where ε is −0.52 + 5.3i across c and 4.7 + 5.6i along c.", "The remaining notes are on the crystal's structure and ground state.", "The crystal's relaxation began in space group C2/m with 4 atoms in the primitive cell, and ended within 0.03 Å of the higher symmetry of space group R-3m.", "The ground state's bands, in r²SCAN+rVV10, touch or overlap only slightly, and that functional can close a real gap."]}, "run_times": {"this_property": ["r²SCAN+rVV10 single point with independent-particle optics (4 atoms, 576 k-points, 39 empty bands): 19 min on 4 vCPUs (AMD EPYC)."]}}